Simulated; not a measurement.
{"formula": "C10H6N2O4S2", "space_group": "P2_1/c", "property": "relaxed structure and formation energy", "method": {"name": "r²SCAN+rVV10", "program": "dft", "known_error": "On molecular and organic crystals with hydrogen in our tests, none with a Hubbard U, it put 14 formation energies 0.1 eV per atom below their measured enthalpies, and made volumes 5% too small, on average. Its competing phases and elements may have used any of our builds. Put on one zero, their energies agreed within 0.13 meV per atom in nine of ten, but about one magnetic run in fifty ended in another state."}, "notes": ["The hull is built from a list of measured and predicted phases of these elements, in the same method. Most of those were relaxed by a learned potential and then loosely by DFT, which in a few left the potential's cell as it was.", "The formation energy leaves out zero-point energy, which matters with so much hydrogen.", "The cohesive energy is relative to free atoms, and not to free molecules.", "An organic compound can lie far above the hull and still keep, since its bonds change only over high barriers.", "The groups are judged by their atoms' distances, and leave out bonds to metals.", "A label such as C1 counts that element's sites, in the structure's order.", "The formation energy is relative to graphite, H₂ molecules, O₂ molecules, N₂ molecules and orthorhombic S₈.", "Our list of phases has no other structure of this formula, so none was compared."], "caution": "Some of these results are doubtful; see the notes after them.", "structure": {"cell": {"a": 8.638, "b": 5.11, "c": 14.127, "beta": 122.37}, "sites": [["C", "4e", 0.0375, 0.179, 0.0896], ["C", "4e", 0.1024, 0.1615, 0.6927], ["C", "4e", 0.1607, 0.5118, 0.6145], ["C", "4e", 0.3068, 0.009, 0.2362], ["C", "4e", 0.36, 0.1886, 0.8913], ["H", "4e", 0.2681, 0.1974, 0.9222], ["H", "4e", 0.4096, -0.0105, 0.8976], ["H", "4e", 0.4755, 0.1802, 0.4397], ["O", "4e", 0.029, 0.53, 0.2021], ["O", "4e", 0.4352, 0.6377, 0.7901], ["N", "4e", 0.264, 0.2269, 0.2761], ["S", "4e", 0.169, 0.758, 0.5323]], "relaxed_in": "r²SCAN+rVV10", "before_relaxation": {"source": "a measured one from the Crystallography Open Database", "space_group": "P2_1/c", "cell": {"a": 8.905, "b": 5.301, "c": 14.282, "beta": 122.97}, "sites": [["C", "4e", 0.0356, 0.1718, 0.0888], ["C", "4e", 0.0981, 0.1734, 0.6915], ["C", "4e", 0.1572, 0.5077, 0.6147], ["C", "4e", 0.3019, 0.0154, 0.2358], ["C", "4e", 0.3562, 0.1906, 0.8896], ["H", "4e", 0.295, 0.2448, 0.9244], ["H", "4e", 0.364, 0.0098, 0.8918], ["H", "4e", 0.4746, 0.2389, 0.4289], ["O", "4e", 0.024, 0.508, 0.1991], ["O", "4e", 0.4296, 0.6201, 0.7897], ["N", "4e", 0.2583, 0.2247, 0.2745], ["S", "4e", 0.1663, 0.7471, 0.5341]]}}, "values": {"formation_energy_eV_per_atom": -0.26, "energy_above_hull_meV_per_atom": 260, "cohesive_energy_eV_per_atom": 5.19, "band_gap_eV": 1.05, "gap_is_direct": true, "least_direct_gap_eV": 1.05, "density_g_per_cm3": 1.78, "volume_Å3_per_atom": 10.97, "magnetic_order": "none", "covalent_groups_of_non_metals_per_formula_unit": {"C10H6N2O4S2": 1}, "dimensions_of_bonding": 0, "is_polar": false, "nearest_neighbours_Å": {"C–H": 1.09, "C–O": 1.21, "C–C": 1.34, "C–N": 1.38, "C–S": 1.74}, "neighbours": {"C1 and C3": "2 C at 1.34 to 1.50 Å (108° apart) and 1 S at 1.74 Å", "C2 and C4": "1 O at 1.21 Å, 1 N at 1.38 Å and 1 C at 1.49 to 1.50 Å", "C5": "3 H at 1.09 Å and 1 N at 1.44 Å", "H1, H2 and H3": "1 C at 1.09 Å", "O1 and O2": "1 C at 1.21 Å", "N": "3 C (2 at 1.38 and 1 at 1.44 Å)", "S": "2 C at 1.74 Å (96° apart)"}, "lowest_mixture_of_other_formulas": [{"formula": "NH4HCO3", "space_group": "Pccn", "share_of_atoms": 0.417, "formation_energy_eV_per_atom": -0.965, "structure_is_from": "the Materials Project"}, {"formula": "C", "share_of_atoms": 0.333}, {"formula": "C3H3O3N3", "space_group": "C2/c", "share_of_atoms": 0.167, "formation_energy_eV_per_atom": -0.711, "structure_is_from": "the Materials Project"}, {"formula": "S", "share_of_atoms": 0.083}], "energy_above_that_mixture_meV_per_atom": 260}, "measured": ["Measured at an unlisted temperature: a = 8.905 Å, b = 5.301 Å, c = 14.282 Å and β = 122.97° (Brisse et al., Acta Crystallographica C, 2000; COD 2010616). The relaxed volume is 6.9% smaller. In the measured cell, the relaxed fractional coordinates put every atom but H within 0.13 Å of its measured place, and every H within 0.39 Å. A measured place of H is often rough, above all where it was found with X-rays, which hardly see H and put it too near the atom that it is bonded to.", "Measured: volume 11.78 Å³/atom (293 K, diffraction)."], "notes_on_the_results": {"notes": ["DFT reaches this structure both by itself and after a learned potential has taken the relaxation's first steps. No distortion of lower symmetry was looked for, except any that an order of spins or orbitals brings, so the crystal may be unstable against one.", "Its volume ends 7% smaller than in the measured structure from which it began. The calculation leaves out thermal and zero-point expansion.", "The strongest bonds, judged by their lengths, form separate C₁₀H₆O₄N₂S₂ groups, and the shortest contact between those is H–H at 2.39 Å. Between atoms other than H it is C–O at 2.79 Å.", "No moments survive from a start with parallel spins.", "The band gap is direct, at a point near k = (0.46, 0.37, 0.04). The valence bands are as high at a point near k = (0.29, 0.37, 0.21), to within 0.01 eV. The conduction bands are as low at a point near k = (0.15, 0.37, −0.02), to within 0.01 eV. Here k is in the reciprocal axes of the conventional cell.", "In our tests on crystals of molecules, so narrow a gap in r²SCAN+rVV10 was typically 25 to 40% narrower than HSE06's, which may itself be too narrow."]}, "run_times": {"relaxation_and_ground_state": ["The learned potential PET-MAD, first guess at the structure, which DFT may not use (48 atoms): 27 s on 4 vCPUs (AMD EPYC).", "r²SCAN+rVV10 single point, 2 runs (48 atoms, 18 k-points, spin-polarised): 10 to 23 s each on 16 vCPUs (Intel Xeon).", "r²SCAN+rVV10 relaxation, 5 runs (48 atoms): from 9 s (80 k-points, 2 steps) to 86 s (36 k-points, 13 steps) on 16 vCPUs, summing to 2.6 min.", "r²SCAN+rVV10 single point with band energies, 2 runs (48 atoms, 24 k-points): 25 s (bands at 46 k-points) and 32 s (bands at 57 k-points) on 16 vCPUs (Intel Xeon).", "Together these used 67 vCPU-minutes."]}}